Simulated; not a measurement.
{"defect": "a regular Ga atom, as a place where a carrier may trap itself", "place": "4.1 Å into the amorphous InGa₃Zn₂O₈ from interface 1, amorphous InGa₃Zn₂O₈ under amorphous Al₂O₃", "stack": "amorphous Al₂O₃ on amorphous InGa₃Zn₂O₈", "series": ["regular sites of one stack as traps, in a stack of amorphous Al₂O₃ on amorphous InGa₃Zn₂O₈"], "model": "The clean cell has 270 atoms and is 11.0 × 11.0 Å in the plane. It repeats 14 Å of amorphous InGa₃Zn₂O₈ and 11 Å of amorphous Al₂O₃, with no vacuum. The periodic stack has 14 Å of amorphous InGa₃Zn₂O₈ and 11 Å of amorphous Al₂O₃, with two abrupt interfaces and no hydrogen. Both glasses were melted and quenched together, with walls to keep their cations from mixing, on the learned potential NEP89, and then annealed on the learned potential PET-MAD, while a restraint kept the layers from polarising along the normal. This one was chosen from 8 that r²SCAN relaxed, by their energies, gaps, built-in fields and odd coordinations. It was quenched as InGaZnO₄, and Ga then replaced half of the In, evenly in depth and on the sites with fewer neighbours. r²SCAN aged it by keeping whichever of 1022 local disturbances lowered it, and relaxed its atoms and its period at a fixed area. The glass rearranged on that replacement, with atoms moving by up to 2.2 Å, so a site may have other neighbours than in the InGaZnO₄ stack. It is one model of many possible local structures.", "method": "Plane-wave PAW DFT in our DFT code, with waves that fade out about a cutoff of 510 eV and end at 561, the one k-point (¼, ¼, ¼) and 0.01 eV of Gaussian smearing. The meta-GGA r²SCAN and the screened hybrid HSE06 each relaxed all the atoms, at a fixed lattice. The learned potential PET-MAD, which knows no charge, relaxed 40 starts near this site and proposed 9 forms. Rough neutral single points, and then the relaxed states' orbitals, suggested which charges could be stable with the Fermi level between about 0.0 and 3.1 eV on HSE06's scale below. No charge past ±4 was tried, nor past ±2 in a cell that differs from the clean one only by an O atom or an added H. r²SCAN relaxed the likeliest forms, and some that were built by rule, with the charge 0 or −1. In each charge that it held, it also relaxed any new form among the lowest two that another learned potential found from those forms and 32 or more distortions. That search had two rounds, whose starts and forms are counted together, repeats included. The second had more and other distortions, and handed up to twice as many forms to r²SCAN. HSE06 relaxed the lowest of them and further starts, with the charge 0 or −1. Each charge's lowest state was then solved again, in every functional, with a free spin and a search for lower electronic states. A charge counts only if it stays at the defect. Its periodic images are removed by this study's own solution of Komsa and Pasquarello's model, with a Gaussian charge and a fitted dipole between layers of calculated permittivity, lined up at the far atoms. As a check, HSE06 relaxed each state again in a cell of twice the area, without that search. A layer's band edges are calculated apart, in the same functional on a k-mesh, and lined up by the potential at its inner atoms. They are the bulk material's, and lack a thin layer's confinement, though a monolayer's are those of the lone sheet. A crystal's have r²SCAN's shift from spin–orbit coupling, which nothing else has, and a glass's lie in the tails of its bands. No energy has vibrations or temperature.", "known_errors": "Against 10 measured levels of dangling bonds at Si and SiC under SiO₂, HSE06 was 0.58 eV off on average (28% of the gap). That failed our check, as it did no better between like cases than predicting no change. On Si its +1/0 levels were on average 0.31 eV too low (28%), and its 0/−1 levels 0.13 eV too high (12%). On SiC those of a C adatom over a second-layer C, which may not be the measured centre, were 2.01 eV too high (62%). Against 46 measured levels of main-group defects in bulk crystals, placed in the middle of such stacks' channels, HSE06 gave a value for 43, and was 0.13 eV off on average (7% of the gap). That missed our marks, but beat predicting no change between like cases. Against 24 measured levels of transition metals placed likewise, HSE06 was 0.18 eV off on average (13% of the gap). That passed our check. Against 9 measured levels in insulators, which are less surely assigned, HSE06 gave a value for 7, and was 0.54 eV off on average (8% of the insulator's calculated gap), mostly too low. That missed our marks, but beat predicting no change between like cases. Against 36 measured valence offsets at insulators, HSE06 was 0.73 eV off on average (36% of their size), mostly too low. That missed our marks, but beat predicting no change between like cases. HSE06's isotropic hyperfine couplings were a median of 22% from 9 measured ones. That missed our marks, but beat predicting no change between like cases. A 4×4 k-mesh moved r²SCAN's formation energies of seven defects by up to 0.03 eV (about 1%) in a stack on Si that is 12 Å wide, and a Si vacancy's by 0.18 eV (about 5%) in one of 11 Å. The search for forms had one round unless the method says two, and it can miss a lower one, above all in a glass. After one round, a harder search put some charge over 0.1 eV lower in r²SCAN in 18 of 70 random defects, by 0.55 eV on average (19% of those formation energies) and up to 1.3. After two, a third round did so in 8 of 50 others, by 0.47 eV on average (23% of those formation energies) and up to 1.0. A state with fewer than two unpaired electrons had our DFT code's light search for lower electronic states, and its standard one lowered none of 180 such states. In 139 defects, VASP's r²SCAN levels on the same structures differed by 0.02 eV on average (0.8% of the first layer's HSE06 gap).", "notes": ["The clean stack has this site as it stands, so the formation energies are only those of charging or reshaping it.", "None of the other charges that were tried gave HSE06 a deep level in that range. This cell can't show a shallow level.", "In HSE06 the valence band of amorphous Al₂O₃ reaches into the gap of amorphous InGa₃Zn₂O₈, to 0.24 eV, so a level or a Fermi level under that lies in that band."], "conventions": "Edges, levels and orbitals count from each functional's own valence edge of amorphous InGa₃Zn₂O₈, where that layer comes nearest to the defect. A formation energy has the Fermi level there. Atoms keep their numbers in the clean stack. The near atoms' places count from the defect's centre, with z across the layers. Each is at its periodic image nearest that, so a bond may cross the cell's edge. An IAO charge is an atom's charge in our DFT code's intrinsic atomic orbitals.", "the_site_in_the_clean_stack_in_HSE06": {"atoms": [{"atom": "Ga39", "bonds_angstrom": ["O 1.883", "O 1.901", "O 1.906", "O 1.908"], "bond_angles_degrees": [89.6, 102.3, 105.0, 108.6, 112.4, 137.0], "iao_charge": 1.09}]}, "band_edges_eV": {"HSE06": {"amorphous InGa₃Zn₂O₈": {"valence": 0.0, "conduction": 2.86}, "amorphous Al₂O₃": {"valence": 0.24, "conduction": 5.67}}, "HISS": {"amorphous InGa₃Zn₂O₈": {"valence": 0.0, "conduction": 3.81}, "amorphous Al₂O₃": {"valence": 0.18, "conduction": 6.69}}, "TASK": {"amorphous InGa₃Zn₂O₈": {"valence": 0.0, "conduction": 2.71}, "amorphous Al₂O₃": {"valence": 0.13, "conduction": 6.25}}, "r²SCAN": {"amorphous InGa₃Zn₂O₈": {"valence": 0.0, "conduction": 1.71}, "amorphous Al₂O₃": {"valence": 0.17, "conduction": 4.54}}}, "lowest held charges as the Fermi level rises through the gap of amorphous InGa₃Zn₂O₈": {"HSE06": ["0"], "HISS": ["0"], "TASK": ["0"], "r²SCAN": ["0"]}, "charge_states": [{"charge": "0", "formation_energy_eV": {"HSE06": 0.0, "HISS": 0.0, "r²SCAN": 0.0}, "in_HSE06": {"net_spin_moment_mu_B": 0, "atoms": [{"atom": "Ga39", "bonds_angstrom": {"O261": 1.883, "O102": 1.901, "O70": 1.906, "O218": 1.909}, "bond_angles_degrees": [89.5, 102.2, 104.9, 108.7, 112.4, 137.1], "iao_charge": 1.09, "iao_charge_in_the_clean_stack": 1.09}], "largest_move_of_a_host_atom_angstrom": {"within 5 Å": 0.0, "beyond": 0.0}, "included_correction_for_periodic_images_eV": 0.0, "near_atoms_angstrom": {"Ga39": [0.0, 0.0, 0.0], "O261": [-0.73, 0.31, -1.71], "O102": [0.19, -1.47, 1.19], "O70": [-1.38, 1.07, 0.77], "O218": [1.67, 0.92, -0.1], "O72": [0.52, -2.11, -1.33], "In36": [-1.55, 2.26, -1.31], "Ga2": [-0.1, -3.04, 0.12], "O206": [0.06, 3.27, -0.26], "In31": [-0.43, 2.65, 1.88], "O117": [0.71, 1.11, 3.01], "Ga30": [1.78, 2.79, -0.58], "Zn53": [3.34, 0.09, 0.56], "Zn43": [-3.3, 0.3, 0.76], "In21": [-0.48, -1.38, -3.1], "Ga7": [0.27, -1.85, 3.05], "Zn60": [2.89, 0.65, -2.03]}}, "change of HSE06's formation energy in a cell of twice the area, eV": 0.0}], "charges_tried_and_not_held": {"HSE06": {"−1": "an electron lay in the stack's own empty states, wholly or in part"}, "r²SCAN": {"−1": "an electron lay in the stack's own empty states, wholly or in part"}}, "run_times": ["r²SCAN relaxation in our DFT code, 6 runs (270 atoms): 79 to 399 s each on 16 vCPUs (AMD EPYC, AMD EPYC 9755, Intel Xeon).", "search of the defect's forms with the learned potential PET-MAD, 2 runs (270 atoms): 167 to 222 s each on 16 vCPUs (AMD EPYC).", "r²SCAN single point with a search for lower states in our DFT code, 2 runs (270 atoms): 137 to 498 s each on 16 vCPUs (AMD EPYC, Intel Xeon).", "r²SCAN rough single points on the proposed forms in our DFT code, 3 runs (270 atoms): 39 to 128 s each on 16 vCPUs (AMD EPYC).", "relaxations with a learned potential, and not DFT, 2 runs (270 atoms): 5 to 11 s each on one shared H100.", "HSE06 relaxation in our DFT code, 2 runs (270 to 540 atoms): 25 to 29 s each on one H200.", "HSE06 single point with a search for lower states in our DFT code (270 atoms): 588 s on 32 vCPUs (AMD EPYC).", "HSE06 relaxation in our DFT code (270 atoms): 714 s on 16 vCPUs (Intel Xeon 6975P-C).", "HSE06 relaxation in our DFT code, 2 runs (270 to 540 atoms): 26 to 34 s each on one H100.", "HSE06 single point with a search for lower states in our DFT code (270 atoms): 38 s on one H100.", "HISS single point with a search for lower states in our DFT code (270 atoms): 61 s on one H100.", "HISS single point with a search for lower states in our DFT code (270 atoms): 559 s on 32 vCPUs (AMD EPYC).", "TASK single point with a search for lower states in our DFT code (270 atoms): 13 s on one H100.", "TASK single point with a search for lower states in our DFT code (270 atoms): 145 s on 16 vCPUs (AMD EPYC)."]}